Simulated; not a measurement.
{"material": "amorphous SiO₂/largely crystalline HfO₂ with an oxide layer of 50% Tb and 50% Tm", "family": "dipole layers between amorphous silica and largely crystalline hafnia", "design": {"dopant": "Tb", "codopant": "Tm", "share": 50}, "added_cations_1e14_per_cm2": {"Tb": 3.63, "Tm": 3.63}, "method": "Learned potentials made this structure. NEP89 quenched the two films, and PET-MAD relaxed them, and then, with every mass set to 25 u, melted the middle of the stack at 5000 K, held it at 3200 K for 4.5 ps, cooled it to 1400 K in 9 ps and then to 100 K, and relaxed it. r²SCAN in our DFT code at 500 eV (PAW, Γ point, dipole correction) then relaxed it for up to 12 steps, towards 0.12 eV/Å. Atoms tagged 0 stayed where the potentials put them, and those tagged 2 moved as one body. The undoped stacks' and crystalline oxides' values were calculated beforehand in our DFT code, with the same PAW files. A threshold shift is the vacuum step of a blank, which is the same stack with a layer of HfO₂, less this stack's. The learned potential is poor for open 4f shells, so it melted Y in place of Tb, and only the DFT relaxation tells the two apart. There Tb is trivalent, with its 4f electrons held in the core, so their levels are left out of the gap. The learned potential is poor for open 4f shells, so it melted Lu in place of Tm, and only the DFT relaxation tells the two apart. There Tm is trivalent, with its 4f electrons held in the core, so their levels are left out of the gap.", "check_against_measurements": "This method missed its check: for six elements, differences between mean shifts were 0.32 V off, where 0.25 was allowed and predicting no change gives 0.44. That supports a large change's direction, and not its size. The other quantities are unchecked. No measured shift was compared for Tb. No measured shift was compared for Tm.", "limits": "There is no silicon channel, gate metal or fixed charge, and the layer was put at the interface by hand. The potentials have no explicit long-range electrostatics. PET-MAD's energies favour large dipoles more than r²SCAN's do, so it probably exaggerates differences between layers. The slab's free faces can set its gap. The melt's height is fixed by an assumed volume for each oxide, which the added thickness mostly repeats.", "note": "This is one small glass. Its step scatters from glass to glass by 0.6 to 1.2 V, depending on the layer, so only the mean of many is a prediction. A state's shares are as our DFT code divides it among the atoms, and another division would give other shares.", "caution": "Some of these results are doubtful; see the notes after them.", "zero_of_the_shifts": "The blank only adds HfO₂ to HfO₂, which should shift nothing, yet its vacuum step lies 0.26 ± 0.05 V from that of the stack with no layer, for an unknown cause. So the zero of these shifts is unsure by about that much, and those from the blank were mostly more negative than the measured ones.", "threshold_shift_of_all_cells_V": {"mean": -0.295, "standard_error": 0.077, "cells": 128, "mean_from_the_stack_with_no_layer": -0.03}, "r2SCAN": {"vacuum_step_hafnia_less_silica_eV": -0.744, "slab_gap_eV": 4.398, "highest_filled_state_shares": {"O": 0.95, "Si": 0.0, "Hf": 0.04, "Tb": 0.0, "Tm": 0.0}, "lowest_empty_state_shares": {"O": 0.45, "Si": 0.01, "Hf": 0.51, "Tb": 0.02, "Tm": 0.01}, "threshold_shift_V": -0.849, "largest_force_left_eV_per_angstrom": 0.078, "dopants": {"Tb": {"effective_coordination_number": 4.94, "oxygen_bond_angstrom": 2.241, "share_of_its_oxygens_on_Si": 0.44, "share_of_its_oxygens_on_Hf": 0.56}, "Tm": {"effective_coordination_number": 5.49, "oxygen_bond_angstrom": 2.219, "share_of_its_oxygens_on_Si": 0.41, "share_of_its_oxygens_on_Hf": 0.68}}, "Si_O_Si_bridges": 40, "oxygens_on_one_Si": 16, "O_O_bonds": 0}, "structure_from_the_learned_potentials": {"cell_angstrom": [10.5, 10.5, 29.0], "elements": "O O O Si O O Si O O Si Si Si O O Si Si O Si O Si O Si Si Si O O Si O Si O O O Si Si O O Si O O Si O O Si O O O O O O O O O O Si O Si Si O O Si O O O O O O O O Si O O O O O O O Hf Hf Hf Hf Hf Hf O Hf O Hf O O O O Hf O Hf O O O Hf O O Hf O O O O O O Hf Hf O O O O Hf Hf O O O O O O O O O O Hf O O O O O Hf Hf Hf Hf O Hf O Hf O O O O O Hf Tb O O O O Tm O Tm O Tm Tb O Tm Tb O O O O Tb O", "tags": "10010000100000111011110111110010001010000100001011110011000110000111010121122221211111121222112222112211111121212121211121222121221122221212122111111111111111111111", "positions_angstrom": [[1.751, 9.231, 17.971], [1.394, 6.51, 7.346], [8.62, 4.161, 5.089], [0.686, 6.665, 11.015], [8.257, 10.079, 8.629], [5.277, 7.773, 5.561], [3.845, 8.242, 6.129], [9.301, 0.424, 6.527], [5.071, 8.732, 9.603], [4.896, 7.31, 8.839], [1.675, 0.043, 8.714], [8.517, 4.153, 8.217], [9.757, 8.275, 7.26], [2.667, 0.768, 7.678], [8.288, 9.986, 10.261], [7.338, 2.334, 10.945], [4.8, 7.128, 17.808], [6.628, 7.547, 6.415], [4.534, 6.199, 9.966], [3.489, 0.994, 10.934], [4.078, 2.128, 9.894], [7.626, 5.73, 13.559], [4.367, 3.67, 6.132], [5.396, 9.094, 11.114], [9.543, 9.276, 10.895], [0.049, 5.114, 11.097], [8.928, 4.912, 11.01], [0.214, 7.196, 12.482], [2.022, 5.938, 5.964], [6.277, 7.185, 7.982], [7.042, 9.182, 11.189], [3.202, 4.806, 5.997], [3.911, 0.792, 6.667], [8.727, 9.536, 7.178], [6.511, 2.661, 9.518], [3.847, 7.892, 7.733], [10.481, 10.183, 15.105], [3.892, 2.138, 5.709], [4.679, 3.568, 7.721], [0.535, 7.675, 8.067], [0.061, 2.708, 6.258], [8.48, 3.422, 11.376], [7.195, 4.681, 5.759], [7.486, 8.92, 6.347], [1.434, 8.998, 8.311], [0.747, 5.16, 5.247], [6.126, 5.19, 13.438], [3.81, 9.864, 5.886], [0.122, 7.138, 9.555], [8.162, 0.992, 10.75], [4.705, 7.898, 11.993], [3.077, 1.852, 12.232], [7.202, 4.192, 7.297], [10.064, 4.243, 5.908], [8.198, 6.038, 11.984], [3.792, 6.642, 11.424], [5.148, 2.332, 8.65], [7.341, 6.294, 5.698], [0.371, 0.977, 8.513], [4.96, 8.515, 16.857], [2.294, 0.176, 10.211], [2.702, 7.331, 5.374], [9.688, 4.899, 7.36], [8.979, 2.593, 8.334], [5.714, 4.137, 5.281], [3.709, 5.521, 12.553], [10.272, 7.213, 15.819], [8.343, 5.079, 9.514], [9.943, 1.676, 7.382], [10.005, 4.407, 16.403], [5.21, 1.019, 7.663], [4.667, 10.489, 11.442], [9.975, 0.873, 23.911], [3.078, 7.174, 19.963], [0.984, 1.312, 18.341], [1.226, 3.266, 21.895], [2.978, 4.683, 22.376], [1.226, 2.021, 23.483], [8.232, 7.265, 23.486], [0.631, 2.668, 16.616], [6.478, 4.684, 22.376], [8.082, 3.117, 19.831], [10.079, 9.712, 20.102], [8.138, 8.266, 19.76], [8.678, 4.665, 14.187], [2.916, 0.374, 18.234], [8.164, 9.465, 18.157], [8.237, 8.515, 21.904], [6.442, 7.108, 19.756], [1.227, 5.794, 22.096], [9.978, 9.929, 22.389], [1.229, 8.515, 21.903], [1.148, 2.886, 19.838], [1.477, 3.512, 14.972], [9.982, 8.562, 23.865], [2.977, 8.564, 23.859], [8.227, 2.018, 23.481], [2.975, 3.316, 23.851], [1.333, 3.96, 18.158], [6.398, 5.649, 18.277], [9.976, 3.314, 23.856], [4.726, 0.545, 22.092], [9.926, 7.208, 19.833], [6.418, 8.592, 16.201], [6.464, 2.036, 19.418], [2.794, 1.449, 16.566], [4.78, 8.439, 19.824], [1.736, 7.955, 16.241], [4.729, 5.798, 22.088], [1.348, 9.376, 14.813], [6.475, 3.315, 23.847], [2.874, 4.309, 20.297], [2.975, 9.932, 22.385], [8.436, 8.274, 16.239], [2.982, 6.121, 23.904], [4.74, 4.388, 18.314], [8.229, 0.542, 22.097], [9.644, 1.863, 19.88], [9.168, 9.584, 14.338], [6.46, 4.496, 20.272], [2.977, 0.875, 23.907], [6.464, 9.56, 20.342], [1.225, 0.543, 22.098], [4.724, 3.271, 21.893], [6.477, 9.932, 22.384], [4.667, 9.654, 18.057], [6.479, 6.121, 23.903], [8.022, 4.334, 18.212], [8.233, 3.266, 21.895], [8.23, 5.794, 22.092], [9.602, 0.387, 18.429], [4.808, 3.08, 19.829], [4.726, 2.021, 23.477], [4.73, 7.268, 23.482], [9.978, 6.119, 23.908], [9.979, 4.681, 22.381], [10.052, 4.36, 20.175], [1.229, 7.266, 23.487], [8.172, 6.902, 17.75], [6.48, 8.563, 23.856], [2.999, 9.723, 20.216], [4.728, 8.52, 21.9], [6.475, 0.875, 23.905], [1.282, 8.215, 19.733], [4.685, 3.54, 12.346], [3.177, 1.893, 19.551], [0.354, 1.249, 15.006], [6.321, 2.282, 12.153], [9.997, 9.786, 16.633], [4.503, 5.363, 14.918], [4.224, 3.358, 14.404], [8.941, 8.31, 12.654], [2.283, 6.936, 10.92], [2.953, 5.561, 18.582], [7.978, 3.686, 16.066], [6.271, 5.134, 16.259], [9.982, 5.628, 18.323], [2.651, 1.787, 14.452], [3.71, 8.554, 15.875], [1.296, 6.812, 18.075], [9.168, 1.98, 17.105], [7.867, 7.181, 14.276], [0.415, 5.415, 14.622], [2.441, 6.182, 15.513]]}, "structure_after_r2SCAN": {"cell_angstrom": [10.5, 10.5, 29.0], "elements": "O O O Si O O Si O O Si Si Si O O Si Si O Si O Si O Si Si Si O O Si O Si O O O Si Si O O Si O O Si O O Si O O O O O O O O O O Si O Si Si O O Si O O O O O O O O Si O O O O O O O Hf Hf Hf Hf Hf Hf O Hf O Hf O O O O Hf O Hf O O O Hf O O Hf O O O O O O Hf Hf O O O O Hf Hf O O O O O O O O O O Hf O O O O O Hf Hf Hf Hf O Hf O Hf O O O O O Hf Tb O O O O Tm O Tm O Tm Tb O Tm Tb O O O O Tb O", "tags": "10010000100000111011110111110010001010000100001011110011000110000111010121122221211111121222112222112211111121212121211121222121221122221212122111111111111111111111", "positions_angstrom": [[1.465, 9.324, 17.719], [1.394, 6.51, 7.346], [8.62, 4.161, 5.089], [0.636, 6.686, 10.975], [8.257, 10.079, 8.629], [5.277, 7.773, 5.561], [3.845, 8.242, 6.129], [9.301, 0.424, 6.527], [5.089, 8.737, 9.584], [4.896, 7.31, 8.839], [1.675, 0.043, 8.714], [8.517, 4.153, 8.217], [9.757, 8.275, 7.26], [2.667, 0.768, 7.678], [8.268, 10.018, 10.255], [7.278, 2.379, 10.966], [4.505, 7.158, 17.456], [6.628, 7.547, 6.415], [4.488, 6.227, 9.985], [3.49, 0.994, 10.888], [4.048, 2.142, 9.85], [7.397, 5.827, 13.378], [4.367, 3.67, 6.132], [5.392, 9.117, 11.094], [9.552, 9.352, 10.866], [0.009, 5.127, 11.084], [8.884, 4.934, 10.979], [0.162, 7.186, 12.444], [2.022, 5.938, 5.964], [6.277, 7.185, 7.982], [7.042, 9.162, 11.169], [3.202, 4.806, 5.997], [3.911, 0.792, 6.667], [8.727, 9.536, 7.178], [6.488, 2.697, 9.517], [3.847, 7.892, 7.733], [10.213, 10.283, 14.901], [3.892, 2.138, 5.709], [4.679, 3.568, 7.721], [0.535, 7.675, 8.067], [0.061, 2.708, 6.258], [8.473, 3.433, 11.336], [7.195, 4.681, 5.759], [7.486, 8.92, 6.347], [1.434, 8.998, 8.311], [0.747, 5.16, 5.247], [5.897, 5.318, 13.195], [3.81, 9.864, 5.886], [0.043, 7.129, 9.522], [8.037, 1.001, 10.768], [4.617, 7.971, 11.97], [3.025, 1.875, 12.133], [7.202, 4.192, 7.297], [10.064, 4.243, 5.908], [8.106, 6.108, 11.85], [3.687, 6.74, 11.394], [5.148, 2.332, 8.65], [7.341, 6.294, 5.698], [0.371, 0.977, 8.513], [4.651, 8.578, 16.562], [2.31, 0.138, 10.197], [2.702, 7.331, 5.374], [9.688, 4.899, 7.36], [8.979, 2.593, 8.334], [5.714, 4.137, 5.281], [3.469, 5.637, 12.522], [9.976, 7.303, 15.55], [8.313, 5.098, 9.484], [9.943, 1.676, 7.382], [9.703, 4.469, 16.156], [5.21, 1.019, 7.663], [4.718, 10.546, 11.373], [9.659, 0.97, 23.632], [2.786, 7.265, 19.643], [0.708, 1.405, 18.072], [0.91, 3.364, 21.616], [2.662, 4.781, 22.097], [0.91, 2.118, 23.204], [7.915, 7.363, 23.207], [0.32, 2.774, 16.382], [6.162, 4.782, 22.096], [7.768, 3.193, 19.565], [9.771, 9.815, 19.845], [7.822, 8.36, 19.489], [8.422, 4.74, 13.988], [2.634, 0.453, 18.03], [7.869, 9.565, 17.883], [7.921, 8.612, 21.624], [6.118, 7.204, 19.46], [0.911, 5.891, 21.816], [9.662, 10.027, 22.11], [0.913, 8.613, 21.623], [0.866, 2.988, 19.576], [1.231, 3.598, 14.768], [9.665, 8.659, 23.586], [2.661, 8.661, 23.58], [7.911, 2.116, 23.202], [2.659, 3.413, 23.572], [1.027, 4.064, 17.9], [6.107, 5.72, 18.0], [9.66, 3.412, 23.577], [4.41, 0.643, 21.813], [9.6, 7.312, 19.583], [6.116, 8.697, 15.925], [6.14, 2.135, 19.159], [2.644, 1.516, 16.38], [4.478, 8.514, 19.558], [1.418, 8.062, 16.022], [4.413, 5.895, 21.808], [1.032, 9.43, 14.539], [6.158, 3.412, 23.568], [2.576, 4.43, 20.0], [2.659, 10.029, 22.106], [8.138, 8.389, 16.029], [2.666, 6.218, 23.625], [4.445, 4.457, 17.993], [7.913, 0.639, 21.817], [9.345, 1.964, 19.606], [8.853, 9.745, 14.171], [6.145, 4.599, 19.985], [2.66, 0.973, 23.628], [6.151, 9.65, 20.059], [0.909, 0.641, 21.819], [4.408, 3.369, 21.613], [6.16, 10.03, 22.105], [4.35, 9.691, 17.781], [6.162, 6.219, 23.624], [7.722, 4.403, 17.94], [7.917, 3.363, 21.615], [7.913, 5.892, 21.813], [9.329, 0.472, 18.184], [4.49, 3.194, 19.551], [4.409, 2.118, 23.198], [4.414, 7.365, 23.203], [9.662, 6.217, 23.629], [9.662, 4.778, 22.101], [9.738, 4.458, 19.91], [0.913, 7.364, 23.208], [7.869, 6.996, 17.505], [6.164, 8.661, 23.577], [2.686, 9.814, 19.956], [4.412, 8.617, 21.621], [6.158, 0.972, 23.626], [0.978, 8.294, 19.473], [4.536, 3.649, 12.18], [2.864, 1.99, 19.336], [0.13, 1.334, 14.815], [6.248, 2.418, 12.159], [9.771, 9.848, 16.426], [4.235, 5.488, 14.761], [4.018, 3.478, 14.231], [8.882, 8.343, 12.584], [2.21, 7.053, 10.813], [2.646, 5.658, 18.21], [7.67, 3.696, 15.802], [6.045, 5.222, 15.991], [9.66, 5.706, 18.074], [2.444, 1.886, 14.292], [3.403, 8.607, 15.572], [0.946, 6.925, 17.835], [8.871, 2.038, 16.855], [7.608, 7.278, 14.082], [0.179, 5.489, 14.399], [2.156, 6.217, 15.468]]}, "notes_on_the_results": {"known_limit": "Where our DFT code holds a lanthanide's 4f shell in the core, it uses pslibrary's PAW files with an added f projector. That projector was set by agreement with VASP, so a repeat in VASP isn't wholly independent. "}, "run_times": ["melt and quench of 2 cells with the learned potential PET-MAD, 64 runs (164 atoms): 1,967 to 5,433 s each on 4 vCPUs (AMD EPYC, Intel Xeon).", "r²SCAN relaxation in our DFT code, 128 runs (164 atoms): 155 to 978 s each on 16 vCPUs (AMD EPYC, Intel Xeon).", "HSE06 single point in our DFT code, 4 runs (164 atoms): 608 to 1,750 s each on 16 vCPUs (AMD EPYC, Intel Xeon)."]}